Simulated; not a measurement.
{"formula": "HoMn12", "space_group": "I-4m2", "property": "magnetic ground state among collinear orders", "method": {"name": "r²SCAN", "program": "our DFT code", "known_error": "On metals of V to Ni other than oxides and halides in our tests, it told rightly whether a magnet has a net moment or is an antiferromagnet in 82 of 96, made strong magnets' net moments 14% too large on average, and gave moments to 13 of 22 that have no magnetic order. Its competing phases and elements may have used one too. Put on one zero, their energies agreed within 0.13 meV per atom in nine of ten, but about one magnetic run in fifty ended in another state."}, "notes": ["The moments are spins alone, and a site's is that within a sphere whose radius is about 0.4 of its atom's shortest bond.", "A label such as Mn1 counts that element's sites, in the structure's order.", "Ho is calculated as trivalent, with its 4f electrons held in the core, so their moment and levels are left out. Its PAW file is pslibrary's, regenerated with an added f projector that was set by agreement with VASP.", "r²SCAN can give a metal moments that are too large, or that the real one lacks, and can choose the wrong order.", "r²SCAN's large moments on Mn made several metals' volumes over 5% too large in our tests."], "caution": "Some of these results are doubtful; see the notes after them.", "values": {"magnetic_order_without_4f_moments": "antiferromagnetic", "kind_of_order_is_decided_in_this_method": false, "net_moment_without_4f_moments_μB_per_formula_unit": 0.0, "site_moments_without_4f_moments_μB": {"Mn1": [3.43, -3.43], "Mn3": [3.78, -3.78], "Mn2": [3.66, -3.66]}, "list_of_orders": [{"order": "spins opposed in none of the Mn1–Mn1 pairs at 2.55 Å, all of the Mn1–Mn2 pairs at 2.57 Å, all of the Mn3–Mn3 pairs at 2.59 Å, none of the Mn2–Mn2 pairs at 2.76 Å, half of the Mn2–Mn3 pairs at 2.81 Å and none of the Mn1–Mn1 pairs at 4.44 Å", "energy_meV_per_magnetic_atom": -30}, {"order": "the ground state's order (spins opposed in all of the Mn1–Mn1 pairs at 2.55 Å, half of the Mn1–Mn2 pairs at 2.57 Å, none of the Mn3–Mn3 pairs at 2.59 Å, all of the Mn2–Mn2 pairs at 2.76 Å, all of the Mn2–Mn3 pairs at 2.81 Å and none of the Mn1–Mn1 pairs at 4.44 Å)", "energy_meV_per_magnetic_atom": -13.2}, {"order": "spins opposed in all of the Mn1–Mn1 pairs at 2.55 Å, half of the Mn1–Mn2 pairs at 2.57 Å, all of the Mn3–Mn3 pairs at 2.59 Å, half of the Mn2–Mn2 pairs at 2.76 Å, 3/4 of the Mn2–Mn3 pairs at 2.81 Å and half of the Mn1–Mn1 pairs at 4.44 Å", "energy_meV_per_magnetic_atom": -9.8}, {"order": "spins opposed in none of the Mn1–Mn1 pairs at 2.55 Å, all of the Mn1–Mn2 pairs at 2.57 Å, none of the Mn3–Mn3 pairs at 2.59 Å, none of the Mn2–Mn2 pairs at 2.76 Å, none of the Mn2–Mn3 pairs at 2.81 Å and none of the Mn1–Mn1 pairs at 4.44 Å", "energy_meV_per_magnetic_atom": 0}]}, "structure": {"cell": {"a": 9.043, "c": 5.031}, "sites": [["Ho", "2a", 0, 0, 0], ["Mn", "8h", 0.2463, 0.7463, 0.25], ["Mn", "8i", 0.2235, 0, 0.5275], ["Mn", "8i", 0.3516, 0, 0.036]], "relaxed_in": "r²SCAN", "starting_structure": "a measured one from the Crystallography Open Database"}, "ground_state": {"method": "r²SCAN", "program": "our DFT code", "energy_above_hull_meV_per_atom": 14}, "notes_on_the_results": {"notes": ["By their coarse meshes of k-points, the list's energies can be several meV off.", "Its volume ends 18% larger than in the measured structure from which it began, which is beyond the usual error.", "The crystal's relaxation began in space group I4/mmm with 13 atoms in the primitive cell, and didn't keep that symmetry.", "The magnetic order is undecided, since the runs disagree on how the lowest states rank. One of them has a net moment of 2.2 μB per formula unit, and the values are for another. Spins are opposed in all of the Mn1–Mn2 pairs at 2.51 Å and in all of the Mn1–Mn1 pairs at 2.52 Å.", "This is the lowest state found from 50 collinear starts. The list's distances and energies, per Mn, are from rougher runs with fewer k-points, on the structure relaxed from parallel spins. With the two compared states relaxed and with the full k-points, this state lies 72 meV per Mn below the state that parallel spins led to. The order that is lowest in the list was relaxed too, and ended clearly higher. Some spins of a parallel start turned over by themselves, so there is no relaxed parallel state to compare with. The list leaves out further states, from −4.2 up.", "This order ends lower than in the list, after a relaxation that strains the crystal by up to 1.9% and shifts atoms by up to 0.18 Å."]}}